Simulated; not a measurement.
{"title": "A matched pair for the selective deposition of Ru: Ru(PhEt)(Et-chd), with Si(nPr)(OMe)₃ as the inhibitor, on Ru(0001) and on SiO₂", "precursor": "Ru(PhEt)(Et-chd) [(1-ethyl-1,4-cyclohexadiene)(ethylbenzene)ruthenium]", "inhibitor": "Si(nPr)(OMe)₃ [trimethoxy(propyl)silane]", "co-reactant": "H₂ [hydrogen]", "series": ["Selective deposition: each precursor, after Si(nPr)(OMe)₃ [trimethoxy(propyl)silane], on two surfaces. The first is bare Ru(0001), and the second is amorphous SiO₂ with 4.1 OH per nm²", "Selective deposition: Ru(PhEt)(Et-chd) [(1-ethyl-1,4-cyclohexadiene)(ethylbenzene)ruthenium], after each inhibitor, on two surfaces. The first is bare Ru(0001), and the second is amorphous SiO₂ with 4.1 OH per nm²"], "method": "Plane-wave PAW DFT, on periodic slabs. Learned potentials quenched any glass and proposed the poses and paths, and r²SCAN+rVV10 refined the lowest, so it gives the structures, bond lengths and charges. The other functionals' energies are single points on those structures, with hybrids only where the slab has a gap. A lower pose or path may exist, and only a few sorts of first reaction were searched. On a layer those were up to three sorts at what is left of the surface, and one attack on the inhibitor.", "known_errors": "Such calculations failed our test of whether they predict a measured selectivity. A kinetic rule, which we fixed beforehand, turned their energies into a call of growth on one surface, on the other, or with no selectivity. It was right for 22 of 50 published cases (44%), where always saying “no selectivity” is right for 25. Of the 25 selective cases it got 6 and had 3 backwards, and it called 9 of the other 25 selective. Where all the functionals agreed it was right for 19 of 38. On 24 further cases it got 11, as does that same guess. This tests the slabs, the energies and that rule together, and says nothing of any one energy's accuracy. The simpler comparisons of rates that are given here weren't tested themselves, and neither they nor the methods' agreement should be read as a forecast of whether or where a film grows. Each surface is one small, ideal patch, which is taken to stay as it is. A rate is that of the most reactive site that was found, however scarce, so a face with few such sites can seem as reactive as one with many. Steps, grain boundaries, dirt, later reactions, the precursor's decomposition in the gas and the growth of nuclei are left out, so a ratio of first steps' rates isn't a film's selectivity. This method's transition states missed our check against measurements: r²SCAN+rVV10 put 18 of 19, mostly of small molecules on silicon and metals, lower against the gas than experiments do, and was off by 0.38 eV on average (76% of their mean size, or 3.7 decades in a rate at 250 °C), and rev-vdW-DF2 by 0.30 eV (59%). A second check judged r²SCAN+rVV10's mean errors by pass marks that we fixed beforehand. Its measurements are mostly of small molecules, and its desorptions mostly of weakly bound ones, near 200 K. The 55 free-energy barriers to desorption from metals were 22% off, mostly too high, which passes, but is no better than guessing one value for all (rev-vdW-DF2 was 30% off, mostly too low, and misses). Without Au and Ag r²SCAN+rVV10's error is 32%, which would miss. The 31 on bare oxides and graphite were 18% off, which passes (rev-vdW-DF2 was 29% off, and misses). The 20 prefactors of desorption were 1.5 decades off, mostly too high, which only just passes, but is no better than guessing one value for all. The 16 free-energy barriers to a first reaction on metals were 26% off, mostly too low, which misses (rev-vdW-DF2 was 26% off, mostly too low, and misses). The 14 free-energy barriers to a layer's decomposition on metals were 51% off, mostly too high, which misses, and is no better than guessing one value for all (rev-vdW-DF2 was 50% off, and misses). The worst was four times too high, in a perfect layer that left its fragments no free site, and 3 more layers gave no value. The 10 chances that a precursor reacts at a collision were 4.2 decades off, too high in 8, which misses, and is no better than guessing one value for all (rev-vdW-DF2 was 4.0 decades off, too high in 8, and misses). About half of those references are our estimates from the dose that saturates a face, whereas the calculation is for its best site. The 12 chances that H₂ or CH₄ reacts at a collision with a metal were 1.6 decades off, too high in 12, which passes (rev-vdW-DF2 was 1.0 decades off, too high in 10, and passes). The 43 full layers' densities were 27% off, which misses. On metals the outcome was right for 42 of 43 molecules that react on heating, and 18 of 27 that leave whole, which misses. Another 5 of its slowest cases hadn't ended. No rate was checked for a precursor of Mo, Ru or Hf, on a native oxide, or for any precursor on a layer. The SiO₂ slab isn't in its lowest form. The values here count from the slab as it was prepared, unless they say otherwise.", "definitions": "Energies are electronic ones, in eV, with no zero-point term. A binding energy, a top and a reaction energy count from the surface and the molecule apart, and are negative where they lie lower. A reaction's top is its highest saddle, or what stands in for one, and its products may lie higher still. Its barrier is that top above the whole molecule's bound state, as it's given. No barrier was searched between that state and the gas or a path's start, so the desorption barrier is taken as the binding's size. A reaction's values are those of the site where its path was followed, and its product may lie lower at another. A table of the fastest reaction's rates takes each method's own fastest at each temperature. But on a layer each reaction's way in from the gas was followed too, and gives the top where it's the harder step. A layer's loss counts from the intact layer, with any co-reactant apart. It's that of one of the better-held molecules, so a weaker one may go sooner, and the last ones later. A method that has no value for it is given r²SCAN+rVV10's in the fates. Those and the uptakes are a freshly dosed layer's, before any co-reactant. A star marks what is bound to the surface, and ·H a molecule or ligand that has taken up a hydrogen.", "rates": {"about": "Rates are by transition-state theory, from each named method's energies on r²SCAN+rVV10's structures, with a value for each temperature. The spread is the range of the methods' logarithms. rev-vdW-DF2 and optB88-vdW are close kin, so their agreement shows little. Gases are ideal, with their translation, rigid rotation, symmetry number and spin. Calculated vibrations are r²SCAN+rVV10's harmonic ones, of the whole molecule and of the surface's light atoms that it engages. A small imaginary one counts as real, and any under 50 cm⁻¹ is raised to that. Vibrations from the clean face are r²SCAN+rVV10's harmonic ones for the same sort of state without the inhibitor, so they leave out any entropy that crowding takes. Estimated vibrations come from a rule of ours, which turns a gas's rigid motions into soft vibrations and is fitted to calculated ones, so their prefactors are only typical ones. On 919 calculated states, most of them outside that fit, it misses the free energy's thermal part by 12% on average (about 13-fold in a rate at 280 °C), and by far more with bulky ligands, so it's shifted to match a like calculated state where there is one. For a bulky precursor that is bonded or reacting on an insulator's layer, that shift instead comes from fits of ours to how tightly its structure is held, made on about 4,000 calculated states. With each face left out in turn, they miss those states' thermal part by 5% on average (about threefold in a rate at 250 °C). They're less sure in the most crowded states, and at a top that is no saddle. On a conductor's layer the same fits are used, and are less sure, since they were made on insulators. They're corrected there by half of their mean miss on the clean face, for that precursor or else for others. Every site is taken to cover 0.2 nm², to match the calculated one, to ignore its neighbours and to trap each molecule that strikes it while it's empty. Desorption follows from that by detailed balance. “At once” marks a constant over kT/h, about 10¹³ s⁻¹, where this theory fails and no spread is given. A reaction's rate is how fast an unreacted site is converted for good, if that were its only reaction. A product can fall back until its by-product leaves, or until a further step uses it up, which is assumed to take a second. Only the time that a site spends unreacted is counted, so a rate can exceed that step's. A reaction with no barrier, whose product lies below the bound molecule, is taken straight from the gas, with no wait as that molecule, so its rate is an upper limit. A layer's group that leaves as a molecule counts as lost only once it's in the gas. An H atom that splits off an arriving molecule on a metal is assumed not to return. The rate includes the wait for a molecule, so it can't exceed the collisions, and methods that all reach that limit may still differ on the barrier. Tunnelling, other conformers and a weakly bound molecule's free gliding are left out, so the spread isn't the whole error. These are single steps on an ideal face, and not rates of growth.", "celsius": [150, 250, 350], "pressures_Pa": {"precursor": 10, "inhibitor": 100, "co-reactant": 100}}, "surfaces": {"Ru(0001)": {"is": "bare Ru(0001)", "work_function_eV": {"r²SCAN+rVV10": 5.15}}, "SiO₂": {"is": "amorphous SiO₂ with 4.1 OH per nm²", "note": "This is one patch of 1.5 nm² of one glass, whose sites differ from each other and from other patches'. It has strained small rings, and hollows about 5 Å deep.", "its_form_here": "These are the values of another form of the surface, 0.02 eV below the prepared one in r²SCAN+rVV10, to which it relaxed once a molecule was taken off.", "slab's_band_edges_from_the_vacuum_eV": {"r²SCAN+rVV10": {"highest_filled": -7.92, "lowest_empty": -1.73}, "HSE06-D3(BJ)": {"highest_filled": -8.86, "lowest_empty": -1.54}}}}, "precursor_on_the_clean_surfaces": {"Ru(0001)": {"cell": "1.01 nm², 64 atoms before the gas, 3×3 k-points and 510 eV", "doubts": ["Some of these results are doubtful; see the notes after them."], "whole_molecule": {"shortest_distances_Å": {"its Ru to the face's Ru": 2.38, "its C to the face's Ru": 2.14}, "its_most_stretched_bond": "Ru–C, by 91%", "bader_charge_of_the_bound_molecule_e": -0.54, "binding_energy_eV": {"r²SCAN+rVV10": -3.4, "rev-vdW-DF2": -2.82, "optB88-vdW": -2.79, "spread": "0.61 eV (18%)"}, "vibrations": "calculated", "desorption": {"log10_prefactor_per_second_at_250_C": 18.6, "log10_rate_constant_per_second": {"r²SCAN+rVV10": [-23.3, -15.2, -9.8], "rev-vdW-DF2": [-16.3, -9.6, -5.1], "optB88-vdW": [-16.0, -9.3, -4.9], "spread": [7.3, 5.9, 4.9]}}}, "fastest_reaction_by_r²SCAN+rVV10_at_250_C": {"equation": "Ru(PhEt)(Et-chd) → Ru(PhEt)* + Et-chd*", "doubts": ["Some of these results are doubtful; see the notes after them."], "sort": "scission of its Ru–Et-chd bond", "lengths_at_its_top_Å": {"Ru–C, parting": 2.86}, "bader_charge_of_the_gas's_atoms_at_its_end_e": -0.43, "reaction_energy_eV": {"r²SCAN+rVV10": -4.92, "rev-vdW-DF2": -4.2, "optB88-vdW": -4.24, "spread": "0.72 eV (15%)"}, "vibrations": "calculated", "log10_prefactor_per_second_at_250_C": 14.5, "notes_on_the_results": {"doubts": ["Its saddle is that of one stage of the reaction, and wasn't joined to the reactants and the product, so a higher one may lie on the way.", "On its path the molecule comes near its periodic image, so the values include that contact."]}}, "notes_on_the_results": {"doubts": ["The bound molecule comes within 2.3 Å of its periodic image, so its energy includes that contact.", "The bound molecule has a bond far longer than in the gas (Ru–C, by 91%), so it's only loosely called whole. Its binding, and the barriers that count from it, are those of a molecule that has already opened or partly come apart."]}}}, "inhibitor_on_the_clean_surfaces": {"Ru(0001)": {"cell": "1.01 nm², 64 atoms before the gas, 3×3 k-points and 540 eV", "whole_molecule": {"shortest_distances_Å": {"its O to the face's Ru": 2.26}, "bader_charge_of_the_bound_molecule_e": -0.05, "binding_energy_eV": {"r²SCAN+rVV10": -1.86, "rev-vdW-DF2": -1.43, "optB88-vdW": -1.58, "spread": "0.43 eV (23%)"}, "vibrations": "calculated", "desorption": {"log10_prefactor_per_second_at_250_C": 20.2, "log10_rate_constant_per_second": {"r²SCAN+rVV10": [-1.2, 2.9, 5.6], "rev-vdW-DF2": [3.9, 7.0, 9.1], "optB88-vdW": [2.1, 5.6, 7.9], "spread": [5.1, 4.1, 3.5]}}}, "fastest_reaction_by_r²SCAN+rVV10_at_250_C": {"equation": "Si(nPr)(OMe)₃ → C₆H₁₅O₃Si* + H*, by C–H scission", "doubts": ["Some of these results are doubtful; see the notes after them."], "sort": "scission of one of its C–H bonds", "lengths_at_its_top_Å": {"C–H, parting": 1.5}, "bader_charge_of_the_gas's_atoms_at_its_end_e": -0.64, "reaction_energy_eV": {"r²SCAN+rVV10": -2.33, "rev-vdW-DF2": -1.81, "optB88-vdW": -1.79, "spread": "0.54 eV (23%)"}, "vibrations": "calculated and estimated", "log10_prefactor_per_second_at_250_C": 11.0, "notes_on_the_results": {"doubts": ["By r²SCAN+rVV10 at 250 °C its H could return within a second, so its rate holds only if that H is carried off.", "Its reaction energy is that of a lower form of the product, to which no way was calculated."]}}, "other_reactions": [{"equation": "Si(nPr)(OMe)₃ → Si(nPr)(OMe)₂* + OMe*", "doubts": ["Some of these results are doubtful; see the notes after them."], "r²SCAN+rVV10": {"reaction_energy_eV": -2.34}, "notes_on_the_results": {"doubts": ["At 250 °C its product mostly falls back.", "Its reaction energy is that of a lower form of the product, to which no way was calculated."]}}]}, "SiO₂": {"whole_molecule": {"shortest_distances_Å": {"its O to the face's H": 1.68}, "bader_charge_of_the_bound_molecule_e": 0.07, "binding_energy_eV": {"r²SCAN+rVV10": -1.42, "rev-vdW-DF2": -1.36, "optB88-vdW": -1.7, "HSE06-D3(BJ)": -1.54, "ωB97M-V": -1.47, "spread": "0.34 eV (24%)"}, "vibrations": "calculated", "desorption": {"log10_prefactor_per_second_at_250_C": 20.5, "log10_rate_constant_per_second": {"r²SCAN+rVV10": [4.8, 7.8, 9.9], "rev-vdW-DF2": [5.6, 8.5, 10.4], "optB88-vdW": [1.5, 5.2, 7.6], "HSE06-D3(BJ)": [3.4, 6.7, 8.9], "ωB97M-V": [4.3, 7.4, 9.5], "spread": [4.1, 3.3, 2.8]}}}, "fastest_reaction_by_r²SCAN+rVV10_at_250_C": {"equation": "O–H* + Si(nPr)(OMe)₃ → O–Si(nPr)(OMe)₂* + MeOH", "sort": "exchange of its OMe with the face's O–H", "lengths_at_its_top_Å": {"O–H, parting": 1.36, "Si–O, parting": 1.78, "H–O, forming": 1.08, "Si–O, forming": 2.09}, "reaction_energy_with_the_by_product_in_the_gas_eV": {"r²SCAN+rVV10": -0.9, "rev-vdW-DF2": -0.85, "optB88-vdW": -1.02, "HSE06-D3(BJ)": -1.0, "ωB97M-V": -0.91, "spread": "0.17 eV (19%)"}, "desorption_barrier_of_the_by_product_eV": {"r²SCAN+rVV10": 0.4, "rev-vdW-DF2": 0.32, "optB88-vdW": 0.43, "HSE06-D3(BJ)": 0.33, "ωB97M-V": 0.39, "spread": "0.11 eV (27%)"}, "vibrations": "calculated", "log10_prefactor_per_second_at_250_C": 12.0}}}, "inhibitor_layers": {"Ru(0001)": {"form": "a layer of SiC₆H₁₅O₃ from Si(nPr)(OMe)₃, held by C–Ru and O–Ru bonds (Si(nPr)(OMe)₃ → SiC₆H₁₅O₃* + ½ H₂)", "molecules_in_the_cell": 3, "molecules_per_nm2": 1.9, "height_Å": 6.3, "bonds_to_the_face": {"C–Ru": {"for_each_molecule": 1.0, "mean_Å": 2.18}, "O–Ru": {"for_each_molecule": 2.0, "mean_Å": 2.29}}, "share_of_the_face_hidden_from_above": 0.91, "widest_opening_from_above_Å": 1.5, "widest_opening_with_one_missing_Å": 5.5, "energy_of_adding_the_first_eV": {"r²SCAN+rVV10": -1.76, "rev-vdW-DF2": -1.34, "optB88-vdW": -1.39, "spread": "0.42 eV (24%)"}, "loss_by_heat": {"equation": "C₆H₁₅O₃Si* → C₆H₁₄O₃Si + H*", "doubts": ["Some of these results are doubtful; see the notes after them."], "note": "In r²SCAN+rVV10 its top is crossed far faster than this, and the rate is set by the escape of what leaves.", "reaction_energy_with_the_by_product_adsorbed_eV": {"r²SCAN+rVV10": -0.1, "rev-vdW-DF2": -0.06, "optB88-vdW": 0.03, "spread": "0.13 eV (130%)"}, "reaction_energy_with_the_by_product_in_the_gas_eV": {"r²SCAN+rVV10": 2.07, "rev-vdW-DF2": 1.68, "optB88-vdW": 1.92, "spread": "0.39 eV (19%)"}, "vibrations": "calculated", "log10_rate_per_molecule_per_second": {"r²SCAN+rVV10": [-3.8, 1.1, 4.4], "rev-vdW-DF2": [1.3, 5.2, 7.8], "optB88-vdW": [-0.5, 3.7, 6.5], "spread": [5.1, 4.1, 3.4]}, "notes_on_the_results": {"doubts": ["The layer is crowded, in that its weakest molecule gains 0.7 eV less than a lone one in r²SCAN+rVV10. Any one molecule's loss can relieve that, so a fast loss may only thin the layer.", "Its molecules also rest on the face by a fully bonded N, O or S. Scissions at that atom weren't searched, so the layer may go far sooner than this."]}}}, "SiO₂": {"form": "a layer of SiC₅H₁₃O₂ from Si(nPr)(OMe)₃, held by Si–O bonds, in place of some of the face's H (Si(nPr)(OMe)₃ + H* → SiC₅H₁₃O₂* + CH₄O)", "molecules_in_the_cell": 4, "molecules_per_nm2": 2.8, "height_Å": 4.7, "bonds_to_the_face": {"Si–O": {"for_each_molecule": 1.0, "mean_Å": 1.64}}, "hydrogen_bonds": {"the face's O–H to its O": {"for_each_molecule": 0.2, "mean_Å": 1.66}}, "share_of_the_face_hidden_from_above": 0.97, "widest_opening_from_above_Å": 0.7, "widest_opening_with_one_missing_Å": 4.2, "face's_protons_left_in_the_cell": {"O–H": 2}, "energy_of_adding_the_first_eV": {"r²SCAN+rVV10": -0.97, "rev-vdW-DF2": -0.94, "optB88-vdW": -1.12, "HSE06-D3(BJ)": -1.1, "ωB97M-V": -1.0, "spread": "0.18 eV (19%)"}, "loss_by_heat": {"equation": "C₅H₁₃O₂Si* + H* → C₃H₈ + C₂H₆O₂Si*", "doubts": ["The step C₅H₁₃O₂Si* + H* → C₃H₈ + C₂H₆O₂Si* uses up a cell's 2 remaining acidic H, so by itself it can take at most 2 of its 4 molecules, and only thins the layer.", "Some of these results are doubtful; see the notes after them."], "reaction_energy_with_the_by_product_in_the_gas_eV": {"r²SCAN+rVV10": -0.63, "rev-vdW-DF2": -0.66, "optB88-vdW": -0.49, "HSE06-D3(BJ)": -0.66, "ωB97M-V": -0.55, "spread": "0.17 eV (27%)"}, "vibrations": "calculated", "log10_rate_per_molecule_per_second": {"r²SCAN+rVV10": [-17.2, -11.5, -7.6], "rev-vdW-DF2": [-16.5, -10.9, -7.1], "optB88-vdW": [-17.7, -11.9, -8.0], "HSE06-D3(BJ)": [-17.9, -12.1, -8.1], "ωB97M-V": [-19.4, -13.3, -9.1], "spread": [2.9, 2.4, 2.0]}, "notes_on_the_results": {"doubts": ["A stretch of its way has no located saddle, and a higher one may lie there.", "The step C₅H₁₃O₃Si* + H* → C₅H₁₄O₃Si uses up a cell's 2 remaining acidic H, so by itself it can take at most 2 of its 4 molecules, and only thins the layer.", "The layer is crowded, in that its weakest molecule gains 0.3 eV less than a lone one in r²SCAN+rVV10. Any one molecule's loss can relieve that, so a fast loss may only thin the layer."]}}, "loss_by_H₂": {"equation": "C₅H₁₃O₂Si* + H₂ → C₅H₁₄O₂Si + H*", "doubts": ["Some of these results are doubtful; see the notes after them."], "reaction_energy_with_the_by_product_in_the_gas_eV": {"r²SCAN+rVV10": 2.1, "rev-vdW-DF2": 1.87, "optB88-vdW": 2.33, "HSE06-D3(BJ)": 1.99, "ωB97M-V": 2.19, "spread": "0.46 eV (22%)"}, "vibrations": "calculated", "log10_rate_per_molecule_per_second": {"r²SCAN+rVV10": [-28.0, -22.1, -18.1], "rev-vdW-DF2": [-27.4, -21.6, -17.6], "optB88-vdW": [-28.2, -22.2, -18.2], "HSE06-D3(BJ)": [-28.0, -22.1, -18.0], "ωB97M-V": [-29.0, -22.9, -18.7], "spread": [1.6, 1.3, 1.1]}, "notes_on_the_results": {"doubts": ["This is of H₂'s binding. No bound state of the whole molecule was found.", "The layer is crowded, in that its weakest molecule gains 0.3 eV less than a lone one in r²SCAN+rVV10. Any one molecule's loss can relieve that, so a fast loss may only thin the layer."]}}, "notes_on_the_results": {"doubts": ["By r²SCAN+rVV10 this form wouldn't be taken up in 100 s at 100 Pa and then stay for a second, between 100 and 300 °C, so the layer may not form."]}}}, "precursor_on_a_full_layer": {"Ru(0001)": {"note": "These take the layer as given, though r²SCAN+rVV10 doesn't show it to stay at 250 or 350 °C.", "cell": "1.57 nm², with 175 atoms in the slab and its layer, 2×2 k-points and a cutoff of 540 eV", "whole_molecule": {"shortest_distances_Å": {"its H to an inhibitor's H": 2.15}, "height_of_its_Ru_above_the_undisturbed_layer's_highest_heavy_atom_Å": 1.7, "bader_charge_of_the_bound_molecule_e": 0.01, "binding_energy_eV": {"r²SCAN+rVV10": -0.86, "rev-vdW-DF2": -0.73, "optB88-vdW": -1.06, "spread": "0.33 eV (38%)"}, "vibrations": "estimated", "desorption": {"log10_prefactor_per_second_at_250_C": 19.1, "log10_rate_constant_per_second": {"r²SCAN+rVV10": [10.2, 11.9, 13.1], "rev-vdW-DF2": [11.7, "at once", "at once"], "optB88-vdW": [7.8, 10.0, 11.5], "spread": [3.9, null, null]}}}}, "SiO₂": {"note": "These take the layer as given, though r²SCAN+rVV10 doesn't show it to stay at 150 or 250 or 350 °C.", "not_searched": ["The clean face's reaction O–H* + Ru(PhEt)(Et-chd) → O–Ru(Et-chd)(PhEt·H)* wasn't searched here."], "whole_molecule": {"shortest_distances_Å": {"its H to an inhibitor's H": 2.16}, "height_of_its_Ru_above_the_undisturbed_layer's_highest_heavy_atom_Å": 3.2, "bader_charge_of_the_bound_molecule_e": 0.01, "binding_energy_eV": {"r²SCAN+rVV10": -0.72, "rev-vdW-DF2": -0.64, "optB88-vdW": -0.95, "HSE06-D3(BJ)": -0.71, "spread": "0.31 eV (43%)"}, "vibrations": "estimated", "desorption": {"log10_rate_constant_per_second": {"r²SCAN+rVV10": [11.9, "at once", "at once"], "rev-vdW-DF2": [12.8, "at once", "at once"], "optB88-vdW": [9.1, 11.0, 12.3], "HSE06-D3(BJ)": [11.9, "at once", "at once"], "spread": [3.7, null, null]}}}}}, "precursor_on_a_layer_with_one_molecule_missing": {"Ru(0001)": {"note": "These take the layer as given, though r²SCAN+rVV10 doesn't show it to stay at 250 or 350 °C.", "cell": "1.57 nm², with 150 atoms in the slab and its layer, 2×2 k-points and a cutoff of 540 eV", "whole_molecule": {"shortest_distances_Å": {"its C to the face's Ru": 2.19}, "height_of_its_Ru_above_the_undisturbed_layer's_highest_heavy_atom_Å": -1.3, "bader_charge_of_the_bound_molecule_e": -0.44, "binding_energy_eV": {"r²SCAN+rVV10": -1.82, "rev-vdW-DF2": -1.44, "optB88-vdW": -1.54, "spread": "0.38 eV (21%)"}, "vibrations": "estimated", "desorption": {"log10_prefactor_per_second_at_250_C": 20.0, "log10_rate_constant_per_second": {"r²SCAN+rVV10": [-0.9, 3.1, 5.8], "rev-vdW-DF2": [3.6, 6.8, 8.9], "optB88-vdW": [2.4, 5.8, 8.1], "spread": [4.5, 3.7, 3.1]}}}, "fastest_reaction_by_r²SCAN+rVV10_at_250_C": {"equation": "Ru(PhEt)(Et-chd) → Ru(PhEt)* + Et-chd*", "doubts": ["Some of these results are doubtful; see the notes after them."], "sort": "scission of its Ru–Et-chd bond", "reaction_energy_eV": {"r²SCAN+rVV10": -2.64, "rev-vdW-DF2": -2.31, "optB88-vdW": -2.78, "spread": "0.47 eV (18%)"}, "vibrations": "from the clean face and estimated", "notes_on_the_results": {"doubts": ["No barrier was found on the path to its product, so its rate is an upper limit.", "That nothing hinders its way from the gas is the learned potential's finding alone."]}}}, "SiO₂": {"note": "These take the layer as given, though r²SCAN+rVV10 doesn't show it to stay at 150 or 250 or 350 °C.", "doubts": ["Some of these results are doubtful; see the notes after them."], "not_searched": ["The clean face's reaction O–H* + Ru(PhEt)(Et-chd) → O–Ru(Et-chd)(PhEt·H)* wasn't searched here."], "whole_molecule": {"shortest_distances_Å": {"its H to the face's O": 2.41}, "height_of_its_Ru_above_the_undisturbed_layer's_highest_heavy_atom_Å": 0.2, "bader_charge_of_the_bound_molecule_e": 0.02, "binding_energy_eV": {"r²SCAN+rVV10": -1.03, "rev-vdW-DF2": -0.9, "optB88-vdW": -1.34, "HSE06-D3(BJ)": -1.02, "spread": "0.44 eV (43%)"}, "vibrations": "estimated", "desorption": {"log10_prefactor_per_second_at_250_C": 19.1, "log10_rate_constant_per_second": {"r²SCAN+rVV10": [8.2, 10.3, 11.7], "rev-vdW-DF2": [9.7, 11.5, 12.7], "optB88-vdW": [4.5, 7.3, 9.1], "HSE06-D3(BJ)": [8.3, 10.3, 11.7], "spread": [5.2, 4.2, 3.6]}}}, "other_reactions": [{"equation": "Ru(PhEt)(Et-chd) → Ru(PhEt)* + Et-chd", "r²SCAN+rVV10": {"reaction_energy_with_the_by_product_in_the_gas_eV": 2.84}, "notes_on_the_results": {"doubts": ["It rises to its products, with no saddle.", "In the learned potential its products didn't keep the equation's bonds while they lay together on the surface, so only their energy apart is given."]}}], "notes_on_the_results": {"doubts": ["D3's coefficients for Ru switch near these structures, by a step of about 0.10 eV for each such atom, so HSE06-D3(BJ)'s values are less sure."]}}}, "comparison": {"about": "These are calculated steps on ideal slabs, and no forecast of whether or where a film grows, even where the methods agree. A rule that we built on such steps called 22 of 50 published cases of selective deposition rightly (44%), where always saying “no selectivity” gets 25. What follows comes from the same states as the rates above. The precursor's uptake is how often an empty site gains it for at least a second. Where the bound molecule stays that long, every collision is assumed to count, less any that a calculated saddle before that state turns back. Otherwise it's the collisions times the chance of its likeliest reaction that leaves its central atom there. It has a range where a product can fall back or carry that atom off, or where the whole molecule, if it ignored its neighbours, would fill most sites but leaves within a second, as the further step that uses that state up takes a second or no time. Where r²SCAN+rVV10 has a by-product leave within that second, its calculated exit is the further step, and gives no range. By our own criterion the inhibitor stays where a lone molecule takes the layer's form within 100 s at 100 Pa, and then can't return to the gas within a second. A form that loses an H to a metal, or an acidic one to a bare metallic nitride's N or a metal's adsorbed O (whose hop to the metal is assumed), stays instead unless it's over 0.2 eV uphill in free energy, with that H adsorbed or gone as H₂ at 0.1 Pa, and always where we lack the H's energy. The layer is then taken to be complete, unless heat removes one of its molecules, or takes one over the top of a scission on a metal (other than a β hydrogen's), within a second, which may only thin it, and the precursor then has no rate. Nor has it where a form that wouldn't last crosses such a top, or loses one of two fragments other than H, sooner than it returns to the gas. Otherwise, where no form stays the surface is taken to be clean, though a few molecules may still break there, and where only another form does, whose layer wasn't calculated, the precursor has no rate. A layer is full by our own cut-off on what a further molecule gains, and a missing molecule's site is as it was before the inhibitor came. Further bonds, cross-links and reactions of a molecule's leftover ligands are left out, and only a few sorts of loss were searched. A form that has given off a by-product is assumed not to return, though on a hydroxylated oxide it might, by taking a neighbouring OH's proton.", "the_inhibitor's_fate": {"Ru(0001)": {"note": "These leave out a possible way of decomposing, which wasn't searched.", "r²SCAN+rVV10": ["stays but loses a further H", "thins or decomposes", "thins or decomposes"], "rev-vdW-DF2": ["thins or decomposes", "thins or decomposes", "thins or decomposes"], "optB88-vdW": ["stays but loses a further H", "thins or decomposes", "thins or decomposes"]}, "SiO₂": {"r²SCAN+rVV10": ["reacts too slowly to stay", "reacts too slowly to stay", "reacts too slowly to stay"], "rev-vdW-DF2": ["reacts too slowly to stay", "reacts too slowly to stay", "reacts too slowly to stay"], "optB88-vdW": ["reacts too slowly to stay", "stays", "stays"], "HSE06-D3(BJ)": ["reacts too slowly to stay", "reacts too slowly to stay", "reacts too slowly to stay"], "ωB97M-V": ["reacts too slowly to stay", "reacts too slowly to stay", "reacts too slowly to stay"]}}, "log10_of_the_precursor's_uptake_on_Ru(0001)_over_that_on_SiO₂": {"without the inhibitor": {"r²SCAN+rVV10": ["0.0 to 4.4", "0.2 to 7.4", "0.9 to 8.5"], "rev-vdW-DF2": ["0.5 to 6.6", "1.4 to 9.2", "2.1 to 9.3"], "optB88-vdW": [0.9, "0.0 to 4.6", "0.0 to 5.8"], "spread": [5.7, 4.6, 3.5]}}, "at_250_C": {"the inhibitor": "By r²SCAN+rVV10, on Ru(0001) the inhibitor thins or decomposes, and on SiO₂ it reacts too slowly to stay. On Ru(0001) heat removes a better-held molecule of the layer in about 10^-1 s (C₆H₁₅O₃Si* → C₆H₁₄O₃Si + H*, +2.1 eV), which may only thin it, as it's crowded. What that leaves can differ from the calculated gap. On SiO₂ the inhibitor would react in about 10^3.2 s, so a longer dose or a slightly lower barrier would leave some of it. By optB88-vdW, on SiO₂ it stays.", "without the inhibitor": "By r²SCAN+rVV10, on Ru(0001) the precursor binds by 3.4 eV and stays, and is assumed to be taken up at every collision, which is an upper limit, as any barrier on its way in is left out. On Ru(0001) its bound state already has a bond far longer than in the gas, and so is partly reacted. On SiO₂ the precursor is taken up by reacting (O–H* + Ru(PhEt)(Et-chd) → O–Ru(PhEt)(Et-chd·H)*), at very roughly 10^-3 s⁻¹, or at very roughly 10^4 s⁻¹ if that product, which can fall back, is used up at once. On SiO₂ the top is approximate, so the rate is rough. On SiO₂ part of that reaction's way has no calculated top, so the rate may be too high. On SiO₂ that reaction may have an easier way than the one that is given, so the rate may be too low. Its calculated uptake is left undecided between the two by r²SCAN+rVV10 and optB88-vdW, but at least tenfold faster on Ru(0001) by rev-vdW-DF2."}}, "run_times": {"about": "Measured hours of all the calculations that this pair draws on, most of which other records share. A card is a GPU.", "programs": ["dft", "dft", "PET-MAD-S 1.6.0", "dft-python", "simple-dftd3 1.7"], "r²SCAN+rVV10": {"core_hours": 2707.39, "card_hours": 2.23}, "rev-vdW-DF2": {"core_hours": 263.73}, "optB88-vdW": {"core_hours": 281.86}, "HSE06-D3(BJ)": {"core_hours": 32.13, "card_hours": 0.27}, "ωB97M-V": {"core_hours": 6.04, "card_hours": 0.6}, "searches, and other runs": {"core_hours": 1041.32, "card_hours": 0.34}}}